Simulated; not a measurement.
{"formula": "SrFeTeO6", "space_group": "C2", "property": "electric field gradients and quadrupole couplings", "method": {"name": "r²SCAN+U (U = 2.5 eV on Fe)", "program": "dft", "known_error": "In our tests on 74 crystals, none a known magnet or with a U, 83 quadrupole couplings lay typically 10% from the measured ones, but small ones can be far off, and in four salts with nearly degenerate d orbitals Fe's Mössbauer splittings were mostly 1.6 to 3 times too large."}, "notes": ["The gradients are for atoms at rest. Vzz is the tensor's principal value of largest size. A coupling is the size of eQVzz/h, for the isotope's tabulated quadrupole moment Q (Stone, IAEA, INDC(NDS)-0833, 2021). A site's number counts its element's sites in the structure's order.", "Spin–orbit coupling is left out, which can move the gradients at and beside Te. In our tests it moved some heavy elements' by next to nothing, and Bi's in Bi₂Se₃ by over half.", "The gradients are those of the magnetic state, whose order, uneven filling of the orbitals or slight distortion can give a site a gradient or an asymmetry that the structure's symmetry forbids. Where it makes a site's atoms differ, the largest is given. An NQR line leaves out the hyperfine field of that order, which would split it.", "The remaining notes are on the crystal's structure and ground state.", "In our tests on oxides, the gap in r²SCAN with a U missed measured ones by 0.5 eV on average, and was about as often too wide as too narrow.", "r²SCAN+U can choose the wrong magnetic order, or give one to a crystal that really has none."], "caution": "Some of these results are doubtful; see the notes after them.", "values": {"sites": {"Sr": {"Vzz_1e21_V_per_m2": -4.88, "asymmetry": 0.31, "isotope": "87Sr", "quadrupole_coupling_size_MHz": 36.0, "highest_NQR_line_MHz": 5.95}, "Fe": {"Vzz_1e21_V_per_m2": 1.55, "asymmetry": 0.76}, "Te": {"Vzz_1e21_V_per_m2": 6.41, "asymmetry": 0.66}, "O1": {"Vzz_1e21_V_per_m2": -9.39, "asymmetry": 0.81, "Vzz_axis": "at 88° to its shortest bond (to Fe)", "isotope": "17O", "quadrupole_coupling_size_MHz": 5.81, "highest_NQR_line_MHz": 1.59}, "O2": {"Vzz_1e21_V_per_m2": 10.1, "asymmetry": 0.37, "Vzz_axis": "towards a neighbouring Te", "isotope": "17O", "quadrupole_coupling_size_MHz": 6.27, "highest_NQR_line_MHz": 1.84}, "O3": {"Vzz_1e21_V_per_m2": -9.46, "asymmetry": 0.91, "Vzz_axis": "at 90° to its shortest bond (to Fe)", "isotope": "17O", "quadrupole_coupling_size_MHz": 5.86, "highest_NQR_line_MHz": 1.57}}}, "structure": {"cell": {"a": 5.253, "b": 8.723, "c": 5.397, "beta": 91.58}, "sites": [["Sr", "2a", 0, 0, 0], ["Fe", "2b", 0, 0.6714, 0.5], ["Te", "2b", 0, 0.3326, 0.5], ["O", "4c", 0.1162, 0.507, 0.6988], ["O", "4c", 0.1811, 0.1975, 0.714], ["O", "4c", 0.1918, 0.8162, 0.6903]], "relaxed_in": "r²SCAN+U (U = 2.5 eV on Fe)", "starting_structure": "a calculated one from the Open Quantum Materials Database"}, "ground_state": {"method": "r²SCAN+U", "program": "dft", "energy_above_hull_meV_per_atom": 17, "magnetic_order": "ferromagnetic", "kind_of_order_is_decided_in_this_method": false}, "notes_on_the_results": {"notes": ["By Löwdin's projections, O1's p orbital along the axis of Vzz holds 1.82 electrons, and the two across it 1.58 each on average; O2's p orbital along the axis of Vzz holds 1.50 electrons, and the two across it 1.78 each on average; O3's p orbital along the axis of Vzz holds 1.83 electrons, and the two across it 1.59 each on average. These counts move charge from anions to cations, so they compare only between sites with like neighbours, and to about 0.03 electron. In our tests such counts followed large changes of a gradient, but not always those of about 10%.", "Where the asymmetry is near 1, Vzz's sign and axis say little.", "The remaining notes are on the crystal's structure and ground state.", "The magnetic order is undecided, since the lowest states are too close to rank with confidence.", "The gap depends on the order: in r²SCAN+U and on the same k-points, another state, with opposed spins and no net moment, has a gap that is 0.08 eV wider.", "The electrons with a U may settle in several states, and this is the lowest that a search found in this cell."]}, "run_times": {"this_property": ["r²SCAN+U single point with electric field gradients (9 atoms, 384 k-points, spin-polarised): 24 s on 16 vCPUs (AMD EPYC).", "r²SCAN+U single point (9 atoms, 384 k-points, spin-polarised): 32 s on 16 vCPUs (AMD EPYC).", "Together these used 15 vCPU-minutes."]}}